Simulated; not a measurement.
{"material": "amorphous As₂₇Sb₂₃Se₅₀", "nominal_atomic_percent": {"As": 27.0, "Sb": 23.0, "Se": 50.0}, "how_its_cells_were_made": "A learned potential (a NEP) cooled 6 melts of about 100 atoms (starting temperature 1200 K) at 0.7 K/ps, under 0.3 GPa, and another, PET-MAD, annealed them. VASP, in r²SCAN+rVV10 without spin, then relaxed each glass's atoms and volume at 0 K. The melts were cooled under a load, which was chosen to bring six trial glasses near their measured densities. So fast a quench leaves more disorder than a real glass has, and the composition may really crystallise or unmix.", "cell": "Number 3 of 6. One cell's values scatter about the glass's.", "atoms_in_the_cell": {"As": 27, "Sb": 23, "Se": 50}, "structure": {"method": "A learned potential's quench, last relaxed in r²SCAN+rVV10 by our DFT code.", "cubic_cell_side_angstrom": 14.34, "positions_angstrom": {"As": [[13.23, 0.03, 5.68], [8.32, 9.98, 10.61], [0.3, 3.71, 7.97], [8.74, 5.58, 9.34], [1.53, 2.72, 6.04], [0.82, 6.24, 3.45], [1.99, 10.33, 1.71], [6.04, 6.41, 7.27], [4.43, 10.83, 9.29], [13.56, 5.62, 6.77], [2.28, 11.13, 10.53], [6.01, 5.74, 4.9], [4.89, 1.31, 11.51], [9.42, 5.68, 4.21], [1.37, 6.91, 6.9], [2.48, 5.59, 5.15], [5.4, 5.12, 10.37], [14.24, 11.62, 1.27], [13.15, 5.77, 14.19], [6.74, 4.35, 8.46], [9.32, 6.09, 0.32], [6.44, 11.93, 2.14], [11.17, 6.81, 13.09], [0.84, 0.6, 7.12], [1.48, 8.98, 9.53], [11.93, 2.03, 6.41], [8.32, 7.34, 7.61]], "Sb": [[5.06, 4.1, 13.6], [6.0, 10.62, 5.94], [5.69, 1.18, 1.37], [0.58, 13.31, 13.64], [13.7, 11.34, 4.17], [8.14, 3.45, 3.29], [10.09, 10.47, 3.24], [9.57, 2.12, 9.11], [3.62, 6.64, 1.4], [0.31, 5.72, 11.9], [11.6, 11.61, 8.33], [7.61, 13.4, 12.46], [9.73, 0.81, 5.3], [4.52, 0.57, 5.7], [4.9, 8.57, 12.28], [1.82, 13.99, 3.11], [8.28, 8.65, 0.1], [4.63, 13.43, 8.62], [11.48, 8.64, 6.41], [11.39, 12.13, 12.13], [12.59, 2.67, 11.5], [13.95, 9.83, 13.42], [9.59, 14.31, 1.24]], "Se": [[12.42, 14.11, 13.53], [3.63, 10.39, 7.04], [3.5, 6.19, 13.09], [3.8, 3.35, 10.66], [3.07, 10.44, 12.67], [1.58, 9.9, 4.04], [11.03, 9.13, 8.99], [2.23, 13.41, 5.87], [14.08, 8.14, 11.1], [10.68, 6.35, 2.3], [3.42, 7.76, 9.9], [4.77, 11.86, 3.88], [4.15, 7.23, 4.46], [12.65, 5.02, 10.44], [13.51, 10.35, 6.85], [11.62, 8.93, 14.23], [6.95, 8.86, 8.9], [1.86, 4.69, 1.9], [3.14, 14.19, 10.94], [12.37, 9.21, 3.43], [12.75, 3.44, 14.03], [7.61, 7.27, 3.97], [5.7, 8.92, 0.56], [9.0, 12.06, 14.25], [3.32, 1.96, 14.25], [1.01, 8.33, 0.69], [6.95, 12.57, 7.26], [5.04, 13.09, 0.53], [7.7, 2.49, 5.67], [9.64, 10.38, 5.82], [13.25, 12.2, 10.22], [1.9, 5.39, 8.74], [11.87, 1.0, 8.59], [11.16, 12.79, 3.19], [10.32, 4.39, 7.97], [8.24, 7.94, 11.94], [7.07, 4.53, 12.03], [10.48, 2.24, 3.23], [9.59, 13.32, 10.67], [1.18, 1.09, 0.7], [10.01, 2.71, 11.58], [7.62, 13.92, 3.03], [13.92, 0.91, 3.56], [6.43, 11.08, 11.61], [3.66, 2.54, 7.16], [5.78, 5.14, 1.52], [6.46, 0.55, 9.77], [13.45, 4.86, 4.47], [7.85, 1.62, 14.15], [3.5, 1.61, 3.5]]}}, "density": {"method": "The volume that VASP's r²SCAN+rVV10 gave after the learned potential's quench.", "known_error": "It was about 4% under the measured density in 32 chalcogenide glasses and films.", "g_per_cm3": 4.94}, "thermal_conductivity": {"method": "Calculated by the harmonic theory of Allen and Feldman, in r²SCAN+rVV10 without spin, by our plane-wave PAW DFT code. That relaxed the cell's atoms again at its volume, to 0.003 eV/Å, and found its force constants by perturbation theory, at 300 eV and Γ. They were interpolated to 4×4×4 wavevectors, with the long-ranged forces of the Born charges. A mode's diffusivity sums its couplings to the others by the heat flux, and we gave that sum's delta function a Gaussian's standard deviation of 0.36 meV, which is four spacings of the lower half of the modes. The modes have Bose–Einstein statistics, and the structure is frozen at every temperature. Anharmonicity, the long free paths of sound waves, any electrons' heat and a film's interfaces are left out.", "known_error": "It usually reads low, and it failed its check on changes. For about 35 chalcogenide glasses and films at room temperature, it gave a median of about 0.75 of the measured value, and 0.6 to 1.15 for eight in ten. Most bulk selenides read about 0.7, as did Ge₂Sb₂Te₅, the best-measured film, while one laboratory's films and two Te-rich glasses mostly read high. It followed the changes among bulk Ge–Ga–Se glasses, but among like tellurides it did worse than assuming none. Other temperatures are unchecked, and many such glasses soften or crystallise below 600 K.", "cautions": ["Some of these results are doubtful; see the notes after them."], "at_300_k_w_per_m_k": 0.162, "along_x_y_and_z_at_300_k_w_per_m_k": [0.151, 0.143, 0.193], "by_temperature_w_per_m_k": {"100 K": 0.147, "150 K": 0.156, "200 K": 0.16, "250 K": 0.161, "300 K": 0.162, "400 K": 0.163, "500 K": 0.164, "600 K": 0.164}, "notes_on_the_results": {"cautions": ["In this cell, some interpolated modes away from Γ are imaginary, and are left out.", "In this cell, halving or doubling the Gaussian changes the value at 300 K by 11%.", "In this cell, halving or doubling the Gaussian changes the value at 100 K by 12%."]}}, "dielectric_response": {"method": "Perturbation theory in r²SCAN+rVV10 by our DFT code, on one shifted k-point, with the ions' part from the harmonic modes at Γ. One soft mode can dominate that part in a cell.", "known_error": "These weren't checked against measurements, and defect levels in a quenched cell's gap can inflate them. In 99 chalcogenide cells the electronic constant was a median 6% above that of a method in VASP, and the static one 9%. In this cell, the program warned that the k-points may be too few for this response.", "electronic_dielectric_constant": 10.8, "static_dielectric_constant": 22.3, "mean_born_charges_e": {"As": 0.61, "Sb": 3.04, "Se": -1.72}}, "run_times": ["r²SCAN+rVV10 relaxation, perturbation theory with a field and Allen–Feldman sums in our DFT code (100 atoms): 1,028 s on 16 vCPUs (AMD EPYC)."]}